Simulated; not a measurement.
{"material": "amorphous SiO₂/largely crystalline HfO₂ with an oxide layer of 50% Rb and 50% Ta", "family": "dipole layers between amorphous silica and largely crystalline hafnia", "design": {"dopant": "Rb", "codopant": "Ta", "share": 50}, "added_cations_1e14_per_cm2": {"Rb": 3.63, "Ta": 3.63}, "method": "Learned potentials made this structure. NEP89 quenched the two films, and PET-MAD relaxed them, and then, with every mass set to 25 u, melted the middle of the stack at 5000 K, held it at 3200 K for 4.5 ps, cooled it to 1400 K in 9 ps and then to 100 K, and relaxed it. r²SCAN at 500 eV (PAW, Γ point, dipole correction) then relaxed it for up to 12 steps, towards 0.12 eV/Å. Atoms tagged 0 stayed where the potentials put them, and those tagged 2 moved as one body. The undoped stacks' and crystalline oxides' values were calculated beforehand in the DFT code, with the same PAW files. A threshold shift is the vacuum step of a blank, which is the same stack with a layer of HfO₂, less this stack's.", "check_against_measurements": "This method missed its check: for six elements, differences between mean shifts were 0.32 V off, where 0.25 was allowed and predicting no change gives 0.44. That supports a large change's direction, and not its size. The other quantities are unchecked. No measured shift was compared for Rb.", "limits": "There is no silicon channel, gate metal or fixed charge, and the layer was put at the interface by hand. The potentials have no explicit long-range electrostatics. PET-MAD's energies favour large dipoles more than r²SCAN's do, so it probably exaggerates differences between layers. The slab's free faces can set its gap. The melt's height is fixed by an assumed volume for each oxide, which the added thickness mostly repeats.", "note": "This is one small glass. Its step scatters from glass to glass by 0.6 to 1.2 V, depending on the layer, so only the mean of many is a prediction. A state's shares are as the DFT code divides it among the atoms, and another division would give other shares.", "zero_of_the_shifts": "The blank only adds HfO₂ to HfO₂, which should shift nothing, yet its vacuum step lies 0.26 ± 0.05 V from that of the stack with no layer, for an unknown cause. So the zero of these shifts is unsure by about that much, and those from the blank were mostly more negative than the measured ones.", "threshold_shift_of_all_cells_V": {"mean": -1.18, "standard_error": 0.084, "cells": 128, "mean_from_the_stack_with_no_layer": -0.916}, "r2SCAN": {"vacuum_step_hafnia_less_silica_eV": 0.32, "slab_gap_eV": 3.677, "highest_filled_state_shares": {"O": 0.94, "Si": 0.05, "Hf": 0.0, "Ta": 0.0, "Rb": 0.01}, "lowest_empty_state_shares": {"O": 0.45, "Si": 0.01, "Hf": 0.14, "Ta": 0.39, "Rb": 0.01}, "threshold_shift_V": -2.244, "largest_force_left_eV_per_angstrom": 0.117, "dopants": {"Rb": {"effective_coordination_number": 5.88, "oxygen_bond_angstrom": 3.007, "share_of_its_oxygens_on_Si": 0.79, "share_of_its_oxygens_on_Hf": 0.18}, "Ta": {"effective_coordination_number": 4.51, "oxygen_bond_angstrom": 1.914, "share_of_its_oxygens_on_Si": 0.12, "share_of_its_oxygens_on_Hf": 0.82}}, "Si_O_Si_bridges": 46, "oxygens_on_one_Si": 5, "O_O_bonds": 0}, "structure_from_the_learned_potentials": {"cell_angstrom": [10.5, 10.5, 30.0], "elements": "O O O O O Si O Si O O O O Si O Si O Si O Si O O O O Si O Si Si Si O Si O O O Si O Si Si O Si Si O O Si O O Si O Si O O O O O O O Si Si O O O O Si O O O O O O Si O O Si O O O O Hf O Hf Hf Hf Hf O O O O O O O Hf O O O O O O Hf O Hf Hf O O O O O O Hf O O O O Hf O Hf O O O Hf O Hf O O O O Hf O O O O O Hf Hf Hf O O Hf Hf O O Hf O Hf Hf Hf Ta O O Rb O Rb O O Rb Ta O O O O O Rb O Ta Ta O", "tags": "11101000101010011001111111101001000111111101001000110011101000000100001011211122222121222121112122121111212211212121222222112212221211111211211211111111111111111111", "positions_angstrom": [[3.459, 1.951, 10.21], [2.664, 7.738, 10.182], [3.534, 6.066, 12.041], [7.817, 4.798, 8.242], [0.548, 4.878, 12.271], [1.522, 1.25, 6.492], [5.402, 3.393, 7.985], [4.64, 0.647, 6.623], [5.999, 10.178, 13.119], [2.52, 8.545, 5.671], [4.157, 4.573, 10.039], [1.077, 5.396, 6.972], [4.173, 0.643, 9.589], [9.558, 6.74, 8.203], [8.636, 4.002, 7.086], [9.672, 1.071, 9.85], [3.839, 7.47, 11.32], [3.071, 0.876, 6.377], [10.462, 2.067, 8.845], [3.84, 8.787, 12.315], [9.216, 6.082, 13.636], [7.686, 6.875, 9.954], [3.594, 0.893, 12.61], [7.917, 7.014, 13.82], [9.496, 2.795, 11.839], [0.342, 5.768, 13.682], [4.677, 10.207, 12.23], [1.106, 8.886, 6.389], [5.307, 7.516, 10.637], [4.436, 5.568, 5.99], [0.708, 10.421, 5.929], [0.643, 3.174, 9.935], [4.964, 9.688, 5.989], [10.241, 6.297, 6.784], [1.336, 2.779, 5.886], [7.719, 9.936, 12.988], [3.983, 4.501, 11.706], [9.095, 0.2, 12.25], [2.655, 1.882, 11.665], [9.992, 1.274, 11.493], [0.622, 4.812, 15.007], [9.383, 5.01, 10.312], [2.011, 4.146, 6.518], [1.138, 1.197, 11.728], [1.316, 8.785, 8.015], [4.153, 4.334, 8.47], [2.734, 3.435, 12.096], [5.995, 3.208, 6.461], [0.04, 7.7, 6.006], [4.352, 5.691, 7.611], [1.195, 7.073, 13.644], [6.929, 6.732, 12.551], [7.597, 3.036, 6.355], [9.241, 5.176, 6.117], [2.858, 10.226, 9.504], [10.359, 4.01, 11.13], [6.851, 7.587, 11.16], [9.753, 3.099, 7.827], [7.455, 9.052, 11.458], [5.626, 4.54, 5.596], [3.855, 8.33, 7.91], [4.02, 8.399, 6.28], [4.667, 7.1, 5.544], [5.421, 1.825, 5.857], [1.115, 1.322, 8.036], [5.176, 0.057, 10.702], [2.792, 3.655, 7.871], [5.012, 0.698, 8.207], [2.661, 8.774, 8.933], [3.067, 4.83, 5.476], [5.252, 3.996, 12.45], [8.626, 5.834, 9.172], [3.905, 0.32, 18.806], [0.662, 5.546, 18.841], [2.227, 1.937, 24.522], [7.497, 2.729, 18.772], [3.946, 9.458, 20.371], [5.819, 8.229, 20.655], [7.476, 8.335, 24.095], [2.225, 5.749, 23.0], [0.476, 8.336, 24.098], [0.476, 3.085, 24.098], [7.476, 6.862, 22.707], [7.485, 0.211, 19.06], [0.475, 9.587, 22.513], [9.973, 8.592, 16.354], [0.477, 1.614, 22.708], [5.727, 7.19, 24.522], [0.477, 4.336, 22.515], [5.672, 6.79, 19.275], [9.224, 9.629, 24.469], [4.062, 7.996, 18.806], [1.149, 8.655, 18.458], [0.522, 0.594, 18.971], [9.225, 1.937, 24.521], [5.694, 2.982, 20.56], [3.977, 8.335, 24.099], [7.475, 1.612, 22.707], [5.669, 1.451, 19.087], [5.725, 5.748, 23.0], [8.316, 8.607, 13.769], [9.262, 2.932, 20.617], [5.835, 5.523, 20.872], [7.312, 7.812, 18.557], [2.226, 7.188, 24.524], [2.284, 0.19, 20.9], [5.725, 0.499, 22.997], [9.226, 7.188, 24.523], [5.567, 0.288, 20.817], [9.304, 0.708, 17.141], [3.974, 4.335, 22.516], [0.626, 9.418, 20.441], [7.475, 9.586, 22.512], [0.315, 4.325, 20.414], [3.974, 9.585, 22.514], [3.988, 5.51, 19.01], [2.223, 9.63, 24.472], [2.225, 0.5, 22.998], [0.476, 6.863, 22.708], [9.226, 0.5, 22.996], [5.726, 1.939, 24.522], [5.725, 4.38, 24.474], [9.426, 8.344, 20.234], [9.12, 5.421, 20.87], [7.476, 3.084, 24.098], [3.976, 1.613, 22.709], [9.889, 3.406, 18.102], [3.976, 6.861, 22.711], [7.474, 4.336, 22.514], [2.223, 4.38, 24.475], [7.431, 4.147, 20.446], [9.226, 5.749, 22.999], [7.658, 9.184, 20.375], [7.818, 2.977, 16.035], [4.139, 2.804, 18.62], [2.424, 1.752, 18.42], [3.859, 4.017, 20.32], [9.225, 4.378, 24.471], [2.224, 8.131, 20.663], [8.257, 7.649, 16.789], [5.726, 9.63, 24.471], [9.117, 1.466, 19.26], [2.337, 6.789, 19.106], [3.976, 3.084, 24.099], [7.576, 0.697, 16.159], [1.851, 0.375, 16.661], [2.126, 6.197, 16.99], [4.585, 2.935, 14.964], [1.874, 3.285, 17.132], [3.244, 7.894, 15.129], [9.28, 5.653, 16.863], [2.202, 5.434, 20.86], [0.02, 8.225, 11.477], [0.409, 9.947, 17.277], [9.265, 0.258, 20.892], [7.044, 5.154, 18.542], [1.975, 2.986, 20.003], [7.331, 9.39, 16.383], [7.81, 0.589, 14.308], [6.841, 2.824, 10.726], [5.979, 1.245, 16.95], [8.261, 4.092, 17.398], [0.868, 4.855, 16.917], [7.266, 6.779, 15.285]]}, "structure_after_r2SCAN": {"cell_angstrom": [10.5, 10.5, 30.0], "elements": "O O O O O Si O Si O O O O Si O Si O Si O Si O O O O Si O Si Si Si O Si O O O Si O Si Si O Si Si O O Si O O Si O Si O O O O O O O Si Si O O O O Si O O O O O O Si O O Si O O O O Hf O Hf Hf Hf Hf O O O O O O O Hf O O O O O O Hf O Hf Hf O O O O O O Hf O O O O Hf O Hf O O O Hf O Hf O O O O Hf O O O O O Hf Hf Hf O O Hf Hf O O Hf O Hf Hf Hf Ta O O Rb O Rb O O Rb Ta O O O O O Rb O Ta Ta O", "tags": "11101000101010011001111111101001000111111101001000110011101000000100001011211122222121222121112122121111212211212121222222112212221211111211211211111111111111111111", "positions_angstrom": [[3.508, 1.948, 10.225], [2.663, 7.73, 10.172], [3.592, 6.06, 12.034], [7.817, 4.798, 8.242], [0.688, 4.948, 12.087], [1.522, 1.25, 6.492], [5.402, 3.393, 7.985], [4.64, 0.647, 6.623], [6.049, 10.039, 13.078], [2.52, 8.545, 5.671], [4.16, 4.571, 10.034], [1.077, 5.396, 6.972], [4.191, 0.634, 9.596], [9.558, 6.74, 8.203], [8.636, 4.002, 7.086], [9.695, 1.084, 9.857], [3.838, 7.472, 11.317], [3.071, 0.876, 6.377], [10.462, 2.067, 8.845], [3.828, 8.789, 12.3], [9.326, 6.061, 13.429], [7.654, 6.884, 9.874], [3.668, 0.884, 12.62], [8.015, 6.961, 13.675], [9.594, 2.801, 11.853], [0.469, 5.814, 13.51], [4.714, 10.176, 12.227], [1.106, 8.886, 6.389], [5.295, 7.552, 10.606], [4.436, 5.568, 5.99], [0.708, 10.421, 5.929], [0.66, 3.193, 9.883], [4.964, 9.688, 5.989], [10.241, 6.297, 6.784], [1.336, 2.779, 5.886], [7.786, 9.885, 12.889], [4.029, 4.497, 11.705], [9.193, 0.145, 12.172], [2.73, 1.88, 11.695], [10.07, 1.275, 11.495], [0.788, 4.804, 14.766], [9.338, 4.982, 10.315], [2.011, 4.146, 6.518], [1.213, 1.205, 11.712], [1.316, 8.785, 8.015], [4.153, 4.334, 8.47], [2.796, 3.43, 12.114], [5.995, 3.208, 6.461], [0.04, 7.7, 6.006], [4.352, 5.691, 7.611], [1.275, 7.15, 13.469], [6.969, 6.715, 12.448], [7.597, 3.036, 6.355], [9.241, 5.176, 6.117], [2.866, 10.23, 9.491], [10.397, 4.02, 11.082], [6.85, 7.602, 11.088], [9.753, 3.099, 7.827], [7.505, 9.053, 11.35], [5.626, 4.54, 5.596], [3.855, 8.33, 7.91], [4.02, 8.399, 6.28], [4.667, 7.1, 5.544], [5.421, 1.825, 5.857], [1.115, 1.322, 8.036], [5.193, 0.024, 10.692], [2.792, 3.655, 7.871], [5.012, 0.698, 8.207], [2.661, 8.774, 8.933], [3.067, 4.83, 5.476], [5.316, 4.002, 12.424], [8.626, 5.834, 9.172], [4.124, 0.232, 18.551], [0.887, 5.467, 18.572], [2.442, 1.805, 24.244], [7.738, 2.664, 18.506], [4.16, 9.344, 20.098], [6.02, 8.113, 20.396], [7.692, 8.203, 23.816], [2.44, 5.617, 22.721], [0.691, 8.204, 23.819], [0.692, 2.952, 23.819], [7.692, 6.73, 22.428], [7.701, 0.14, 18.743], [0.691, 9.454, 22.234], [10.172, 8.532, 16.116], [0.692, 1.481, 22.429], [5.942, 7.058, 24.243], [0.692, 4.204, 22.236], [5.884, 6.699, 19.012], [9.439, 9.497, 24.19], [4.278, 7.905, 18.525], [1.391, 8.586, 18.176], [0.745, 0.517, 18.698], [9.44, 1.805, 24.242], [5.913, 2.871, 20.29], [4.192, 8.203, 23.82], [7.69, 1.48, 22.428], [5.878, 1.357, 18.841], [5.941, 5.616, 22.721], [8.412, 8.549, 13.628], [9.501, 2.832, 20.341], [6.047, 5.404, 20.59], [7.521, 7.746, 18.324], [2.441, 7.056, 24.245], [2.496, 0.08, 20.612], [5.94, 0.367, 22.718], [9.441, 7.056, 24.244], [5.824, 0.148, 20.532], [9.528, 0.664, 16.865], [4.189, 4.202, 22.238], [0.839, 9.312, 20.164], [7.691, 9.454, 22.233], [0.532, 4.23, 20.145], [4.189, 9.453, 22.235], [4.214, 5.407, 18.73], [2.439, 9.498, 24.193], [2.44, 0.368, 22.719], [0.692, 6.731, 22.43], [9.441, 0.368, 22.718], [5.941, 1.807, 24.243], [5.94, 4.248, 24.195], [9.627, 8.277, 19.904], [9.332, 5.314, 20.572], [7.691, 2.952, 23.819], [4.191, 1.48, 22.43], [10.118, 3.35, 17.819], [4.191, 6.729, 22.432], [7.689, 4.204, 22.236], [2.438, 4.247, 24.196], [7.648, 4.051, 20.181], [9.442, 5.617, 22.72], [7.848, 9.11, 20.091], [7.969, 2.923, 15.787], [4.354, 2.722, 18.344], [2.651, 1.668, 18.155], [4.08, 3.928, 20.051], [9.441, 4.246, 24.192], [2.435, 8.019, 20.386], [8.475, 7.579, 16.587], [5.942, 9.498, 24.192], [9.345, 1.377, 18.991], [2.565, 6.692, 18.835], [4.191, 2.952, 23.82], [7.744, 0.64, 15.98], [2.08, 0.273, 16.369], [2.364, 6.097, 16.723], [4.845, 3.304, 15.147], [2.087, 3.197, 16.846], [3.266, 8.115, 15.09], [9.501, 5.608, 16.626], [2.426, 5.322, 20.579], [0.01, 8.245, 11.364], [0.627, 9.892, 17.013], [9.465, 0.158, 20.608], [7.242, 5.082, 18.25], [2.187, 2.889, 19.718], [7.544, 9.325, 16.164], [7.886, 0.58, 14.121], [6.91, 2.785, 10.805], [6.132, 1.178, 16.72], [8.473, 4.03, 17.136], [1.076, 4.775, 16.675], [7.403, 6.68, 15.144]]}, "run_times": ["melt and quench of 2 cells with the learned potential PET-MAD, 64 runs (164 atoms): 2,657 to 6,683 s each on 4 vCPUs (AMD EPYC, Intel Xeon).", "r²SCAN relaxation, 128 runs (164 atoms): 102 to 1,099 s each on 16 vCPUs (AMD EPYC, Intel Xeon).", "HSE06 single point, 4 runs (164 atoms): 450 to 1,037 s each on 16 vCPUs (AMD EPYC, Intel Xeon)."]}